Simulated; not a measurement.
{"formula": "CaMnCoSi2", "space_group": "I-4m2", "property": "Bader charges", "method": {"name": "r²SCAN, with Bader's analysis of the density", "program": "our DFT code", "known_error": "In our tests on over 100 crystals, our DFT code's and VASP's mean charges of an element differed by 0.01 e in the median, and by about 0.3 e at most, in perchlorates, where our DFT code's match a calculation with all the electrons."}, "notes": ["A Bader charge is not an oxidation state: in a salt it's usually smaller, and in an alloy it also counts how the atoms share the space.", "Our own script averages the atoms' charges, and gives any maximum of the density on a bond between two like atoms of a non-metal or metalloid to those atoms.", "Electrons between the atoms, as in an electride, count as an atom's unless the density has a maximum there.", "The remaining notes are on the crystal's structure and ground state.", "r²SCAN puts the magnetic metals Cr, Fe and Co too low in energy beside many of their compounds, so one that has been made can seem unstable, most of all where that element is among its competing phases.", "r²SCAN can give a metal moments that are too large, or that the real one lacks, and can choose the wrong order."], "structure": {"cell": {"a": 3.949, "c": 10.146}, "sites": [["Ca", "2a", 0, 0, 0], ["Mn", "2c", 0, 0.5, 0.25], ["Co", "2d", 0, 0.5, 0.75], ["Si", "4e", 0, 0, 0.3757]], "relaxed_in": "r²SCAN", "starting_structure": "a calculated one from the Alexandria database"}, "values": {"mean_charges_e": {"Ca": 1.37, "Mn": 0.3, "Co": -0.43, "Si": -0.62}, "mean_basin_volumes_Å3": {"Ca": 12.6, "Mn": 13.2, "Co": 15.0, "Si": 19.1}}, "ground_state": {"method": "r²SCAN", "program": "our DFT code", "energy_above_hull_meV_per_atom": 45, "magnetic_order": "ferrimagnetic"}, "run_times": {"this_property": ["Our DFT code, r²SCAN single point with Bader charges (5 atoms, 1,568 k-points, spin-polarised): 86 s on 4 vCPUs (AMD EPYC)."]}}